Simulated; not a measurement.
{"series": "Wurtzites with 6 Hf on cation sites and 2 cation vacancies, in a cell of 48 formula units, stress-free", "what_changes": "the host", "about": "These values are gathered from the members' own records, and the series may have further members that aren't given here. A pair of members is compared in the methods that have both. The methods disagree on it if two put it in opposite orders, each by more than any stated margin, and it's otherwise too close to tell if one is within that margin. Signs are counted likewise. A percentage is null where the mean size is within the margin. Agreement between methods doesn't show that they're right.", "quantities": [{"quantity": "the rock salt phase's energy over the wurtzite phase's, in meV per formula unit", "methods_and_checks": ["DFT, from structures that the learned potential PET-MAD proposed. Each semilocal functional has its own relaxations, and any other method is a single point on those of r²SCAN+rVV10. Rock salt's cations are always quasi-random. The nearest checks against measurements follow, for r²SCAN+rVV10. The dopant's share past which rock salt is lower than wurtzite, against where it first appears in films: 33% off on 4 values (mark 25%). This missed our marks. It's 49% against 35 to 40% in AlScN, 37% against 58% in ZnMgO, and 19% against 30% in AlCrN."], "members": [{"member": "AlN", "r²SCAN+rVV10": 204.7, "r²SCAN": 247.2, "PBEsol": 121.6, "LDA": 107.9, "HSE06": 203.1}, {"member": "GaN", "r²SCAN+rVV10": 577.0, "r²SCAN": 630.2, "PBEsol": 548.2, "LDA": 556.1, "HSE06": 635.2}, {"member": "Al0.75Sc0.25N", "r²SCAN+rVV10": 52.6, "r²SCAN": 95.8, "PBEsol": -10.9, "LDA": -30.3, "HSE06": 66.1}, {"member": "Al0.67Sc0.33N", "r²SCAN+rVV10": 17.7, "r²SCAN": 61.6, "PBEsol": -36.3, "LDA": -57.2, "HSE06": 36.8}], "agreement": {"margin": 2.0, "all methods": {"on_each_member's_sign": {"agree": 2, "disagree": 2}, "on_each_pair's_order": {"agree": 6, "disagree": 0}}, "r²SCAN against r²SCAN+rVV10": {"on_each_member's_sign": {"agree": 4, "disagree": 0}, "on_each_pair's_order": {"agree": 6, "disagree": 0}, "mean_difference": 45.7, "mean_absolute_difference_as_percent_of_the_mean_size": 21.5, "mean_absolute_difference_in_changes_between_members_as_percent_of_their_mean_size": 1.8}, "PBEsol against r²SCAN+rVV10": {"on_each_member's_sign": {"agree": 2, "disagree": 2}, "on_each_pair's_order": {"agree": 6, "disagree": 0}, "mean_difference": -57.3, "mean_absolute_difference_as_percent_of_the_mean_size": 26.9, "mean_absolute_difference_in_changes_between_members_as_percent_of_their_mean_size": 9.4}, "LDA against r²SCAN+rVV10": {"on_each_member's_sign": {"agree": 2, "disagree": 2}, "on_each_pair's_order": {"agree": 6, "disagree": 0}, "mean_difference": -68.9, "mean_absolute_difference_as_percent_of_the_mean_size": 32.3, "mean_absolute_difference_in_changes_between_members_as_percent_of_their_mean_size": 12.9}, "HSE06 against r²SCAN+rVV10": {"on_each_member's_sign": {"agree": 4, "disagree": 0}, "on_each_pair's_order": {"agree": 6, "disagree": 0}, "mean_difference": 22.3, "mean_absolute_difference_as_percent_of_the_mean_size": 10.8, "mean_absolute_difference_in_changes_between_members_as_percent_of_their_mean_size": 10.1}}}, {"quantity": "the wurtzite phase's gap, in eV", "methods_and_checks": ["DFT, from structures that the learned potential PET-MAD proposed. Each semilocal functional has its own relaxations, and any other method is a single point on those of r²SCAN+rVV10. The gap counts a defect's level. The nearest checks against measurements follow. The HSE06 gap, against AlScN, AlBN, AlYN and ZnMgO films: 12% off on 13 values (mark 10%); the changes are 39% off; 7 of 8 go the right way. This missed our marks."], "members": [{"member": "AlN", "r²SCAN+rVV10": 3.17, "r²SCAN": 3.2, "PBEsol": 2.72, "LDA": 2.67, "HSE06": 4.0}, {"member": "GaN", "r²SCAN+rVV10": 1.94, "r²SCAN": 1.92, "PBEsol": 1.48, "LDA": 1.68, "HSE06": 2.82}, {"member": "Al0.75Sc0.25N", "r²SCAN+rVV10": 2.95, "r²SCAN": 2.98, "PBEsol": 2.5, "LDA": 2.45, "HSE06": 3.75}, {"member": "Al0.67Sc0.33N", "r²SCAN+rVV10": 2.63, "r²SCAN": 2.71, "PBEsol": 2.02, "LDA": 1.88, "HSE06": 3.4}], "agreement": {"margin": 0.03, "all methods": {"on_each_member's_sign": {"agree": 4, "disagree": 0}, "on_each_pair's_order": {"agree": 6, "disagree": 0}}, "r²SCAN against r²SCAN+rVV10": {"on_each_member's_sign": {"agree": 4, "disagree": 0}, "on_each_pair's_order": {"agree": 6, "disagree": 0}, "mean_difference": 0.03, "mean_absolute_difference_as_percent_of_the_mean_size": 1.5, "mean_absolute_difference_in_changes_between_members_as_percent_of_their_mean_size": 7.5}, "PBEsol against r²SCAN+rVV10": {"on_each_member's_sign": {"agree": 4, "disagree": 0}, "on_each_pair's_order": {"agree": 6, "disagree": 0}, "mean_difference": -0.492, "mean_absolute_difference_as_percent_of_the_mean_size": 18.4, "mean_absolute_difference_in_changes_between_members_as_percent_of_their_mean_size": 12.2}, "LDA against r²SCAN+rVV10": {"on_each_member's_sign": {"agree": 4, "disagree": 0}, "on_each_pair's_order": {"agree": 6, "disagree": 0}, "mean_difference": -0.502, "mean_absolute_difference_as_percent_of_the_mean_size": 18.8, "mean_absolute_difference_in_changes_between_members_as_percent_of_their_mean_size": 36.7}, "HSE06 against r²SCAN+rVV10": {"on_each_member's_sign": {"agree": 4, "disagree": 0}, "on_each_pair's_order": {"agree": 6, "disagree": 0}, "mean_difference": 0.82, "mean_absolute_difference_as_percent_of_the_mean_size": 30.7, "mean_absolute_difference_in_changes_between_members_as_percent_of_their_mean_size": 9.0}}}, {"quantity": "the barrier to uniform reversal by the layered hexagonal structure, in meV per formula unit", "methods_and_checks": ["DFT, from structures that the learned potential PET-MAD proposed. Each semilocal functional has its own relaxations, and any other method is a single point on those of r²SCAN+rVV10. A barrier is its top over the starting state, so it leaves out the larger climb from any lower structure on the way. Barriers have no measured values. The nearest checks against measurements follow, for r²SCAN+rVV10. The steepest slope of a uniform reversal's energy against its polarisation, in stress-free cells, against alloy films' coercive fields: 4.0 times as large on 9 values (mark 50%). This missed our marks. In clamped AlScN it's 6 times. Films switch by nuclei and moving walls. That slope's relative changes, against those of coercive fields: the changes are 39% off; 12 of 14 go the right way. This met our marks."], "members": [{"member": "AlN", "r²SCAN+rVV10": 139.1, "r²SCAN": 148.2, "PBEsol": 108.6, "LDA": 106.1, "HSE06": 137.9}, {"member": "GaN", "r²SCAN+rVV10": 308.5, "r²SCAN": 315.1, "PBEsol": 290.7, "LDA": 301.4, "HSE06": 309.9}, {"member": "Al0.75Sc0.25N", "note": "Its own record lists a doubt. In LDA, the reversed state of the route by the layered hexagonal structure had 2 of its 24 columns turn back.", "r²SCAN+rVV10": 69.8, "r²SCAN": 76.4, "PBEsol": 45.6, "HSE06": 68.6}, {"member": "Al0.67Sc0.33N", "note": "No value, as the reversed state had 1 of its 24 columns turn back."}], "agreement": {"margin": 2.0, "all methods": {"on_each_member's_sign": {"agree": 3, "disagree": 0}, "on_each_pair's_order": {"agree": 3, "disagree": 0}}, "r²SCAN against r²SCAN+rVV10": {"on_each_member's_sign": {"agree": 3, "disagree": 0}, "on_each_pair's_order": {"agree": 3, "disagree": 0}, "mean_difference": 7.43, "mean_absolute_difference_as_percent_of_the_mean_size": 4.3, "mean_absolute_difference_in_changes_between_members_as_percent_of_their_mean_size": 1.0}, "PBEsol against r²SCAN+rVV10": {"on_each_member's_sign": {"agree": 3, "disagree": 0}, "on_each_pair's_order": {"agree": 3, "disagree": 0}, "mean_difference": -24.2, "mean_absolute_difference_as_percent_of_the_mean_size": 14.0, "mean_absolute_difference_in_changes_between_members_as_percent_of_their_mean_size": 5.3}, "HSE06 against r²SCAN+rVV10": {"on_each_member's_sign": {"agree": 3, "disagree": 0}, "on_each_pair's_order": {"agree": 3, "disagree": 0}, "mean_difference": -0.333, "mean_absolute_difference_as_percent_of_the_mean_size": 0.7, "mean_absolute_difference_in_changes_between_members_as_percent_of_their_mean_size": 1.1}, "LDA against r²SCAN+rVV10": {"on_each_member's_sign": {"agree": 2, "disagree": 0}, "on_each_pair's_order": {"agree": 1, "disagree": 0}, "mean_difference": -20.1, "mean_absolute_difference_as_percent_of_the_mean_size": 9.0, "mean_absolute_difference_in_changes_between_members_as_percent_of_their_mean_size": 15.3}}}, {"quantity": "the barrier on the lowest free path found, in meV per formula unit", "methods_and_checks": ["DFT, from structures that the learned potential PET-MAD proposed. Each semilocal functional has its own relaxations, and any other method is a single point on those of r²SCAN+rVV10. A barrier is its top over the starting state, so it leaves out the larger climb from any lower structure on the way. On a free path the rows of atoms needn't reverse in step, so its barrier depends on the cell's size. The main method is r²SCAN+rVV10. The other methods have only the saddle that is highest in the main one. Barriers have no measured values. The nearest checks against measurements follow, for r²SCAN+rVV10. The steepest slope of a uniform reversal's energy against its polarisation, in stress-free cells, against alloy films' coercive fields: 4.0 times as large on 9 values (mark 50%). This missed our marks. In clamped AlScN it's 6 times. Films switch by nuclei and moving walls. That slope's relative changes, against those of coercive fields: the changes are 39% off; 12 of 14 go the right way. This met our marks."], "members": [{"member": "AlN", "r²SCAN+rVV10": 69.6, "r²SCAN": 66.4, "PBEsol": 67.6, "LDA": 70.8, "HSE06": 66.6}, {"member": "GaN", "r²SCAN+rVV10": 87.6, "r²SCAN": 83.0, "PBEsol": 82.3, "LDA": 87.8, "HSE06": 80.4}, {"member": "Al0.75Sc0.25N", "note": "Its own record lists a doubt. The structure found as the free path's top lies no higher than an end of its path in PBEsol (26.1 meV per formula unit), so it's no top there, and isn't given as a barrier.", "r²SCAN+rVV10": 36.9, "r²SCAN": 39.0, "LDA": 24.0, "HSE06": 35.2}, {"member": "Al0.67Sc0.33N", "note": "No value, for a reason that its own record gives."}], "agreement": {"margin": 2.0, "all methods": {"on_each_member's_sign": {"agree": 3, "disagree": 0}, "on_each_pair's_order": {"agree": 3, "disagree": 0}}, "r²SCAN against r²SCAN+rVV10": {"on_each_member's_sign": {"agree": 3, "disagree": 0}, "on_each_pair's_order": {"agree": 3, "disagree": 0}, "mean_difference": -1.9, "mean_absolute_difference_as_percent_of_the_mean_size": 5.1, "mean_absolute_difference_in_changes_between_members_as_percent_of_their_mean_size": 13.2}, "LDA against r²SCAN+rVV10": {"on_each_member's_sign": {"agree": 3, "disagree": 0}, "on_each_pair's_order": {"agree": 3, "disagree": 0}, "mean_difference": -3.83, "mean_absolute_difference_as_percent_of_the_mean_size": 7.4, "mean_absolute_difference_in_changes_between_members_as_percent_of_their_mean_size": 27.8}, "HSE06 against r²SCAN+rVV10": {"on_each_member's_sign": {"agree": 3, "disagree": 0}, "on_each_pair's_order": {"agree": 3, "disagree": 0}, "mean_difference": -3.97, "mean_absolute_difference_as_percent_of_the_mean_size": 6.1, "mean_absolute_difference_in_changes_between_members_as_percent_of_their_mean_size": 10.8}, "PBEsol against r²SCAN+rVV10": {"on_each_member's_sign": {"agree": 2, "disagree": 0}, "on_each_pair's_order": {"agree": 1, "disagree": 0}, "mean_difference": -3.65, "mean_absolute_difference_as_percent_of_the_mean_size": 4.6, "mean_absolute_difference_in_changes_between_members_as_percent_of_their_mean_size": 18.3}}}, {"quantity": "the polarisation that reverses by the layered hexagonal structure, in μC/cm²", "methods_and_checks": ["DFT, from structures that the learned potential PET-MAD proposed. Each semilocal functional has its own relaxations, and any other method is a single point on those of r²SCAN+rVV10. The nearest checks against measurements follow, for r²SCAN+rVV10. The polarisation, against the remanent one of AlScN, AlBN, AlYN, AlGdN, GaScN and ZnMgO films: 7% off on 15 values (mark 10%); the changes are 37% off; 6 of 6 go the right way. This met our marks."], "members": [{"member": "AlN", "r²SCAN+rVV10": 118.0, "r²SCAN": 118.4, "PBEsol": 116.3, "LDA": 117.5}, {"member": "GaN", "r²SCAN+rVV10": 121.4, "r²SCAN": 121.1, "PBEsol": 121.1, "LDA": 123.4}, {"member": "Al0.75Sc0.25N", "note": "Its own record lists a doubt. In LDA, the reversed state of the route by the layered hexagonal structure had 2 of its 24 columns turn back.", "r²SCAN+rVV10": 89.7, "r²SCAN": 91.4, "PBEsol": 85.1}, {"member": "Al0.67Sc0.33N", "note": "No value, as the reversed state had 1 of its 24 columns turn back."}], "agreement": {"margin": 0.3, "all methods": {"on_each_member's_sign": {"agree": 3, "disagree": 0}, "on_each_pair's_order": {"agree": 3, "disagree": 0}}, "r²SCAN against r²SCAN+rVV10": {"on_each_member's_sign": {"agree": 3, "disagree": 0}, "on_each_pair's_order": {"agree": 3, "disagree": 0}, "mean_difference": 0.6, "mean_absolute_difference_as_percent_of_the_mean_size": 0.7, "mean_absolute_difference_in_changes_between_members_as_percent_of_their_mean_size": 6.3}, "PBEsol against r²SCAN+rVV10": {"on_each_member's_sign": {"agree": 3, "disagree": 0}, "on_each_pair's_order": {"agree": 3, "disagree": 0}, "mean_difference": -2.2, "mean_absolute_difference_as_percent_of_the_mean_size": 2.0, "mean_absolute_difference_in_changes_between_members_as_percent_of_their_mean_size": 13.6}, "LDA against r²SCAN+rVV10": {"on_each_member's_sign": {"agree": 2, "disagree": 0}, "on_each_pair's_order": {"agree": 1, "disagree": 0}, "mean_difference": 0.75, "mean_absolute_difference_as_percent_of_the_mean_size": 1.0, "mean_absolute_difference_in_changes_between_members_as_percent_of_their_mean_size": 73.5}}}]}